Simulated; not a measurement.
{"formula": "Ti2NiPdSn2", "space_group": "Pm", "property": "spin–orbit splittings at the band edges", "method": {"name": "r²SCAN with spin–orbit coupling", "program": "dft", "known_error": "In our tests on 11 semiconductors with no atom heavier than tellurium, r²SCAN's split-off energies were typically 5% under the measured ones (in Carrier and Wei, arXiv:cond-mat/0403409), while its gaps are usually too narrow, and its spin splittings have had only one test against measurement (Sakano et al., arXiv:1205.3005)."}, "notes": ["The bands, and so the gap, were made self-consistent with spin–orbit coupling, with no atom moved.", "Coordinates of k are in the reciprocal axes of the conventional cell.", "The remaining notes are on the crystal's structure and ground state.", "In an intermetallic compound, boride, carbide or silicide of a transition metal, the gap in r²SCAN can be too wide as well as too narrow."], "caution": "Some of these results are doubtful; see the notes after them.", "structure": {"cell": {"a": 7.41, "b": 4.264, "c": 14.17, "beta": 99.78}, "sites": [["Ti", "1a", 0, 0, 0], ["Ti", "1a", 0.2419, 0, 0.7488], ["Ti", "1a", 0.4896, 0, 0.489], ["Ti", "1a", 0.752, 0, 0.249], ["Ti", "1b", 0.2381, 0.5, 0.2474], ["Ti", "1b", 0.4841, 0.5, 0.9954], ["Ti", "1b", 0.7409, 0.5, 0.7454], ["Ti", "1b", 0.9909, 0.5, 0.4886], ["Ni", "1a", 0.0569, 0, 0.1856], ["Ni", "1a", 0.3018, 0, 0.9348], ["Ni", "1a", 0.8061, 0, 0.4287], ["Ni", "1b", 0.3024, 0.5, 0.4283], ["Pd", "1a", 0.5531, 0, 0.6818], ["Pd", "1b", 0.0536, 0.5, 0.6827], ["Pd", "1b", 0.5564, 0.5, 0.1845], ["Pd", "1b", 0.8056, 0.5, 0.9351], ["Sn", "1a", 0.1193, 0, 0.37], ["Sn", "1a", 0.3597, 0, 0.1199], ["Sn", "1a", 0.6077, 0, 0.8733], ["Sn", "1a", 0.8641, 0, 0.6113], ["Sn", "1b", 0.1247, 0.5, 0.874], ["Sn", "1b", 0.3623, 0.5, 0.6112], ["Sn", "1b", 0.6187, 0.5, 0.3744], ["Sn", "1b", 0.8779, 0.5, 0.1253]], "relaxed_in": "r²SCAN", "starting_structure": "a calculated one from the Open Quantum Materials Database"}, "values": {"r²SCAN_gap_without_the_coupling_eV": 0.34, "r²SCAN_gap_with_the_coupling_eV": 0.32, "valence_top_at": "Γ", "conduction_bottom_at": "zone-boundary point k = (0.5, 0.5, −0.5)", "valence_spin_splitting_meV": 0, "valence_spin_splitting_coefficient_α_eV_Å": "under 0.05", "conduction_spin_splitting_meV": 0, "conduction_spin_splitting_coefficient_α_eV_Å": 0.09}, "ground_state": {"method": "r²SCAN", "program": "dft", "energy_above_hull_meV_per_atom": 12, "magnetic_order": "none"}, "notes_on_the_results": {"notes": ["Without the coupling, the valence edge at Γ has three levels within 72 meV. With it, the second pair of levels there lies 39 meV lower than the first, and the third 113 meV lower. The closest fit to one threefold level has a split-off energy of 75 meV. That doesn't count as a value, since without the coupling another level lies only 114 meV beyond them, and may be among those pairs.", "Without the coupling, the conduction edge isn't a threefold level that lies clear of the other bands, so it gets no split-off energy.", "Spins at the valence edge: the band's two branches lie within 1 meV of each other. Near Γ they have no splitting that is linear in k, or one with a coefficient under 0.05 eV Å. The fit gives about 0.038, which is too small to be resolved here.", "Spins at the conduction edge: the band's two branches lie within 1 meV of each other. Near the zone-boundary point k = (0.5, 0.5, −0.5) they part by 2αk, with a linear coefficient α of 0.09 eV Å roughly across [3 0 1] and next to nothing along it. The spins turn the opposite way to k as k goes round the point, in Dresselhaus's pattern. Their component along any one axis makes up at most 52% of their squared length, with each direction of k weighted by its splitting squared. Rashba's pattern makes up 0% of the spins' squared length, with the same weights."]}, "run_times": {"this_property": ["r²SCAN+SOC single point with band energies (24 atoms, 40 k-points, with a search for the band edges over many further k-points): 5.5 min on 16 vCPUs (AMD EPYC)."]}}